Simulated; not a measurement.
{"formula": "NiCl2", "space_group": "R-3m", "property": "band gap and magnetic moments under pressure", "method": {"name": "r²SCAN+U+rVV10 (U = 2.4 eV on Ni), from cells of slightly less and more volume with the shape and atoms relaxed, at 0 K", "program": "dft", "known_error": "In our tests of r²SCAN on nine mostly stiff crystals without moments, the gap's dE/d ln V was on average 1.0 eV from the measured one and its dE/dP 7 meV per GPa, though a soft crystal's error per GPa can be many times that, and those tests say nothing of a magnet's slopes."}, "notes": ["Its molecules, chains or layers are only weakly bound to one another, so the modulus, and any slope per GPa, is rough.", "The remaining notes are on the crystal's structure and ground state.", "In our tests on five chlorides and bromides, the gap in r²SCAN with a U was up to 1.5 eV too narrow.", "r²SCAN+U+rVV10 can choose the wrong magnetic order, or give one to a crystal that really has none."], "caution": "Some of these results are doubtful; see the notes after them.", "values": {"gap_slope_with_pressure_meV_per_GPa": -20.2, "gap_slope_with_log_volume_eV": 0.5, "least_direct_gap_slope_with_log_volume_eV": 0.14, "log_moment_slope_with_log_volume": 0.02, "hydrostatic_bulk_modulus_GPa": 24.6}, "measured": ["Measured: bulk modulus 25.3 GPa."], "structure": {"cell": {"a": 3.467, "c": 17.229}, "sites": [["Ni", "3a", 0, 0, 0], ["Cl", "6c", 0, 0, 0.2562]], "relaxed_in": "r²SCAN+U+rVV10 (U = 2.4 eV on Ni)", "starting_structure": "a measured one from the Crystallography Open Database"}, "ground_state": {"method": "r²SCAN+U+rVV10", "program": "dft", "energy_above_hull_meV_per_atom": 0, "band_gap_eV": 3.19, "magnetic_order": "antiferromagnetic"}, "notes_on_the_results": {"notes": ["With 2% less and more volume (steps of 0.02 in ln V), and the shape and atoms relaxed, in the same magnetic order, the pressure changes by +0.55 and −0.44 GPa, which is a bulk modulus of 24.6 GPa. Each 1% of volume changes a by 0.13% and c by 0.75%.", "The r²SCAN+U+rVV10 gap changes by −10 meV when squeezed and by +10 meV when stretched, so dE/d ln V is 0.50 eV and dE/dP is −20.2 meV per GPa.", "The least direct gap changes by −3 meV when squeezed and by +3 meV when stretched, so its dE/d ln V is 0.14 eV and its dE/dP is −5.7 meV per GPa.", "The integral of the spin density's size, which is 0.69 μB per atom, changes by −0.05% when squeezed and by +0.04% when stretched, so d ln m/d ln V is 0.02.", "A slope of under 1 eV in the volume is within the method's error, so even its sign is unsure."]}, "run_times": {"this_property": ["r²SCAN+U+rVV10 relaxation in a fixed cell, 5 runs (6 atoms, 432 k-points, spin-polarised): from 8 s (1 step) to 10 s (3 steps) on 16 vCPUs (AMD EPYC), summing to 42 s.", "r²SCAN+U+rVV10 single point with band energies (6 atoms, 432 k-points, bands at 43 k-points, spin-polarised): 21 s on 4 vCPUs (AMD EPYC).", "r²SCAN+U+rVV10 single point with band energies, 2 runs (6 atoms, 432 k-points, bands at 43 k-points, spin-polarised): 6 to 10 s each on 16 vCPUs (AMD EPYC).", "Together these used 17 vCPU-minutes."]}}